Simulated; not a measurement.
{"formula": "NH4AgWS4", "space_group": "I-4", "property": "electronic permittivity and Born charges", "method": {"name": "HSE06 perturbation theory, with the ions held, on the structure from r²SCAN+rVV10", "program": "dft", "known_error": "In our tests of HSE06 on 19 crystals without moments, the electronic permittivity was typically 2% from the measured one, and at worst 35% too low, but no tested crystal was molecular or hydrogen-bonded."}, "notes": ["The indices and the reflectance, at normal incidence, hold well below the gap and above the vibrations, and the polarisability is by Clausius and Mossotti's relation. A single permittivity is a mean over directions, and the single index and the reflectance follow from the mean electronic permittivity. The principal indices are listed lowest first, and the birefringence is their spread.", "Tensors have x along a and y in the plane of a and b, and a Born tensor is that of the atom at its site's listed position, with a row for each direction of the field.", "The values leave out spin–orbit coupling.", "The remaining notes are on the crystal's structure and ground state.", "r²SCAN+rVV10 puts Cu's and Ag's filled d levels too high, so such a compound's gap is typically 0.6 to 1.1 eV too narrow, and can close."], "caution": "Some of these results are doubtful; see the notes after them.", "structure": {"cell": {"a": 7.914, "c": 5.829}, "sites": [["Ag", "2a", 0, 0, 0], ["W", "2b", 0, 0, 0.5], ["N", "2c", 0, 0.5, 0.25], ["H", "8g", 0.0442, 0.4024, 0.3496], ["S", "8g", 0.1219, 0.7992, 0.7062]], "relaxed_in": "r²SCAN+rVV10", "starting_structure": "a calculated one from the Materials Project"}, "values": {"electronic_permittivity": 4.77, "refractive_index": 2.18, "principal_refractive_indices": [2.103, 2.103, 2.339], "birefringence": 0.236, "reflectance_below_the_gap": 0.138, "electronic_polarisability_Å3_per_formula_unit": 24.3, "electronic_permittivity_tensor": [[4.42, 0, 0], [0, 4.42, 0], [0, 0, 5.47]], "born_charges_e": [{"site": "Ag", "mean": 0.38, "tensor": [[0.46, -0.02, 0], [0.02, 0.46, 0], [0, 0, 0.22]]}, {"site": "W", "mean": 2.96, "tensor": [[2.53, 0.01, 0], [-0.01, 2.53, 0], [0, 0, 3.81]]}, {"site": "N", "mean": -0.7, "tensor": [[-0.88, -0.15, 0], [0.15, -0.88, 0], [0, 0, -0.33]]}, {"site": "H", "mean": 0.51, "tensor": [[0.34, -0.03, 0.07], [-0.14, 0.85, -0.19], [0.09, -0.2, 0.35]]}, {"site": "S", "mean": -1.17, "tensor": [[-0.84, 0.66, -0.36], [0.7, -1.41, 0.68], [-0.68, 1.0, -1.27]]}]}, "ground_state": {"method": "r²SCAN+rVV10", "program": "dft", "energy_above_hull_meV_per_atom": 28, "magnetic_order": "none"}, "notes_on_the_results": {"notes": ["The structure's stability wasn't tested in HSE06. In r²SCAN+rVV10 a vibration at Γ is imaginary, at 160i cm⁻¹."]}, "run_times": {"this_property": ["HSE06 single point (11 atoms, 3×3×3 k-mesh): 11 s on 16 vCPUs (AMD EPYC).", "HSE06 DFPT permittivity and Born charges with their ground state (11 atoms, 3×3×3 k-mesh, further k-points of its own for the field's response): 40 s on 16 vCPUs (AMD EPYC).", "Together these used 14 vCPU-minutes."]}}